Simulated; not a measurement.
{"formula": "MgSn2", "space_group": "R-3m", "property": "plasma frequency and Fermi velocity", "method": {"name": "r²SCAN", "program": "The DFT code and BoltzTraP2 26.3.1", "known_error": "In our tests on 28 metals, its plasma frequencies missed the measured ones by 13% in the median and were mostly too high, most of all in the magnets Fe and FeSn, at 1.7 and 2.6 times the measured."}, "notes": ["BoltzTraP2 interpolated the bands from 280 irreducible k-points. The sums over the Fermi surface are at 300 K, without spin–orbit coupling. The plasma frequency is Drude's, unscreened. All electrons are taken to have one mean free path λ, which isn't calculated. Correlations that make electrons heavier are left out.", "The remaining notes are on the crystal's structure and ground state.", "r²SCAN puts grey tin, the reference for Sn, about 0.1 eV per atom too far below white tin, the metal (against the real difference in Mehl et al., arXiv:2010.07168). So a metal's formation energy can be about 0.1 eV too high for each Sn atom, as our fit to measured intermetallics also finds, with a wide scatter. That changes its energy above the hull only where elemental Sn is a competing phase."], "caution": "The crystal's structure or ground state is in some doubt; see the notes after the results.", "structure": {"cell": {"a": 4.524, "c": 14.033}, "sites": [["Mg", "3a", 0, 0, 0], ["Sn", "6c", 0, 0, 0.2197]], "relaxed_in": "r²SCAN", "starting_structure": "a guess, made by putting other elements into a known structure and scaling its cell"}, "values": {"plasma_frequency_eV": 4.65, "rms_fermi_velocity_1e5_m_per_s": 8.89, "resistivity_times_mean_free_path_1e-16_ohm_m2": 21.3, "lowest_plasma_frequency_eV": 4.3, "highest_plasma_frequency_eV": 5.27, "resistivity_times_mean_free_path_along_best_axis_1e-16_ohm_m2": 16.5, "resistivity_times_mean_free_path_along_worst_axis_1e-16_ohm_m2": 25.0}, "ground_state": {"method": "r²SCAN", "program": "dft", "energy_above_hull_meV_per_atom": 94, "magnetic_order": "none"}, "notes_on_the_results": {"notes": ["The plasma frequency is 4.30 eV in the ab plane and 5.27 along c, with a root mean square of 4.65. On their own k-mesh, these sums have 0.29 states per eV and atom at the Fermi level.", "The resistivity times λ is 25.0 × 10⁻¹⁶ Ω m² in the ab plane and 16.5 along c, with a harmonic mean of 21.3.", "The remaining notes are on the crystal's structure and ground state.", "The crystal's relaxation moved far from the starting structure."]}, "run_times": {"this_property": ["r²SCAN single point with band energies, 3 runs (3 atoms, 675 k-points): from 6 s (bands at 94 k-points) to 10 s (bands at 320 k-points) on 4 vCPUs (AMD EPYC), summing to 24 s.", "BoltzTraP2, band interpolation and Boltzmann transport, 2 runs (3 atoms, 2 bands): 7 s (94 irreducible k-points) and 7 s (280 irreducible k-points) on 4 vCPUs (AMD EPYC).", "Together these used 2.5 vCPU-minutes."]}}